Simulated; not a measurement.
{"formula": "ThPuS4", "space_group": "P4/mmm", "property": "magnetic ground state among collinear orders", "method": {"name": "r²SCAN", "program": "dft", "known_error": "On compounds of Ce, Yb and the actinides in our tests, it told rightly whether a magnet has a net moment or is an antiferromagnet in 29 of 41, and gave moments to 30 of 43 that have no magnetic order."}, "notes": ["The moments are spins alone, and a site's is that within a sphere whose radius is about 0.4 of its atom's shortest bond.", "The values with spin–orbit coupling rest on a further run, with no atom moved and the spins started along c. All the others leave it out. A small change in an actinide's spin doesn't show that the coupling matters little.", "A partly filled 5f shell has several states in r²SCAN, and a calculation can end in one that is up to 0.1 eV per atom above the lowest, with another gap and another ranking of the magnetic orders.", "The moments on plutonium are the spins alone, without the orbital moment, which opposes the spin and is usually as large or larger. The real moments on plutonium, and their order, may be quite different, or they may vanish. With five 5f electrons plutonium's real moment is about 1 μB at most, and with six it is zero, so a larger spin here doesn't mean a larger real moment.", "r²SCAN puts the filled 5f levels of plutonium too high and the empty ones too low, so the real gap may be much wider than r²SCAN's."], "caution": "Some of these results are doubtful; see the notes after them.", "structure": {"cell": {"a": 4.675, "c": 6.543}, "sites": [["Th", "1a", 0, 0, 0], ["Pu", "1d", 0.5, 0.5, 0.5], ["S", "4i", 0, 0.5, 0.2568]], "relaxed_in": "r²SCAN", "starting_structure": "a calculated one from the Alexandria database"}, "values": {"magnetic_order": "antiferromagnetic", "kind_of_order_is_decided_in_this_method": true, "net_moment_μB_per_formula_unit": 0.0, "site_moments_μB": {"Pu": [4.18, -4.18], "S": [0.06, -0.06, 0.0]}, "with_spin_orbit": {"sizes_of_spin_moments_μB": {"Pu": 3.97}}, "without_it_on_the_same_k_points": {"sizes_of_spin_moments_μB": {"Pu": 4.18}}, "list_of_orders": [{"order": "the ground state's order (spins opposed in half of the Pu–Pu pairs at 4.67 Å and all at 6.55 Å)", "energy_meV_per_magnetic_atom": -16.9}, {"order": "spins opposed in half of the Pu–Pu pairs at 4.67 Å and half at 6.55 Å", "energy_meV_per_magnetic_atom": -9.4}, {"order": "spins opposed in all of the Pu–Pu pairs at 4.67 Å and half at 6.55 Å", "energy_meV_per_magnetic_atom": -6.9}, {"order": "spins opposed in none of the Pu–Pu pairs at 4.67 Å and half at 6.55 Å", "energy_meV_per_magnetic_atom": -6.1}, {"order": "parallel spins", "energy_meV_per_magnetic_atom": 0}]}, "ground_state": {"method": "r²SCAN", "program": "dft", "energy_above_hull_meV_per_atom": 28}, "notes_on_the_results": {"notes": ["By their coarse meshes of k-points, the list's energies can be several meV off.", "Spins are opposed in half of the Pu–Pu pairs at 4.67 Å and in all at 6.54 Å. The spins form alternating (101) layers, 3.8 Å apart.", "This is the lowest state found from 17 collinear starts. The list's distances and energies, per Pu, are from rougher runs with fewer k-points, on one structure close to the final one. With the two compared states relaxed and with the full k-points, this state lies 16.1 meV per Pu below parallel spins. The list leaves out further states, from +0.9 up. In the list, the states at −6.1 and 0 are metals.", "The starting structure's symmetry leaves electrons in a partly filled degenerate level, so strains that split it were tried too, and led to this state. Parallel spins weren't found with the same distortion, so the small difference between the two may hold more than a coupling of the spins.", "Spin–orbit coupling, which the search of orders leaves out, splits an f shell's levels by itself, so the real crystal may gain nothing by distorting.", "A distortion to a lower symmetry strains the crystal by up to 0.8%, which is averaged out in the structure that is given."]}}